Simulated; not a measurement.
{"formula": "ScZn2In", "space_group": "P4/mmm", "property": "orbital make-up of the electronic states", "method": {"name": "r²SCAN, with Löwdin's projections of the states", "program": "our DFT code", "known_error": "In our tests on 61 crystals, our DFT code and VASP agreed within 0.05 eV on a centre and 1 point on a share nine times in ten, but another choice of orbitals often changes a share by 10 to 60% of itself, and typically moves a centre by 0.1 eV, or by 0.3 for an early metal's d and 0.7 for a metal's p."}, "notes": ["Our DFT code projects the states on free atoms' orbitals, made orthogonal by Löwdin's method, and our own script averages over energy, so counts and shares are approximate.", "A shell's centre is the mean energy of the middle 80% of its filled states, over all its element's atoms, and its marks are the means around their 10% and 90% points. Its count includes its share of the bonds, so a formally empty shell has one too.", "In our tests against measurement (in arXiv:1505.05245 and arXiv:2007.11150), r²SCAN put the d states of Zn and Cd 1.6 to 3.2 eV too high.", "Energies are from the Fermi level, and states are counted down to −17 eV. A shell may have gaps between its marks, so its centre is a mean and needn't be a level. Weight in a distant band can pull a mark far out, and the centre too.", "Densities of states are of both spins, and are converged to about 5%, except beside narrow peaks and in dips. Those at the Fermi level are averaged over about 0.1 eV, so beside a steep edge they take in its tail.", "The rest of the states lies in shells that aren't named, such as most elements' outer s, or in no orbital, as between the atoms. Most metals' empty p shells aren't projected on, so their neighbours' counts and shares take in part of that weight.", "The d shell of Sc is wide enough to take in part of the neighbours' states, so its weight in the filled states and at the Fermi level can be too high.", "These states are calculated without spin–orbit coupling, which would split In 5p."], "structure": {"cell": {"a": 4.215, "c": 4.117}, "sites": [["Sc", "1a", 0, 0, 0], ["Zn", "2e", 0, 0.5, 0.5], ["In", "1c", 0.5, 0.5, 0]], "relaxed_in": "r²SCAN", "starting_structure": "a calculated one from the Alexandria database"}, "values": {"filled_shells": {"Sc 3d": {"electrons_per_atom": 2.2, "centre_eV": -1.44, "lower_mark_eV": -5.1, "upper_mark_eV": -0.2}, "Zn 3d": {"electrons_per_atom": 10.0, "centre_eV": -7.26, "lower_mark_eV": -7.5, "upper_mark_eV": -7.0}, "In 5s": {"electrons_per_atom": 1.4, "centre_eV": -5.76, "lower_mark_eV": -8.4, "upper_mark_eV": -2.3}, "In 5p": {"electrons_per_atom": 3.0, "centre_eV": -2.88, "lower_mark_eV": -6.8, "upper_mark_eV": -0.5}}, "states_at_the_fermi_level_per_eV_per_atom": 0.58, "mean_states_per_eV_per_atom_in_ranges_from_the_fermi_level": {"−1.5 to 0 eV": 0.54, "−0.3 to 0 eV": 0.64, "0 to 0.3 eV": 0.49, "0 to 1.5 eV": 0.35}, "shares_at_the_fermi_level_percent": {"Sc 3d": 58, "In 5p": 20, "Zn 3d": 1, "In 5s": 1, "the rest": 20}, "states_at_the_fermi_level_per_eV_per_atom_of_its_element": {"Sc 3d": 1.33, "Zn 3d": 0.015, "In 5s": 0.019, "In 5p": 0.45}}, "ground_state": {"method": "r²SCAN", "program": "our DFT code", "energy_above_hull_meV_per_atom": 51, "magnetic_order": "none"}, "notes_on_the_results": {"notes": ["Within 1.5 eV of the Fermi level the density of states, per eV and atom and averaged over about 0.1 eV, is highest (0.66) at −0.15 eV. It stays above half of that from −2.18 to +0.42 eV, which reaches beyond those 1.5 eV. Within 1.5 eV of the Fermi level it is lowest (0.27) at the upper end of that range."]}, "run_times": {"this_property": ["Our DFT code, r²SCAN single point with density of states (4 atoms, 9×9×9 k-mesh, 16×16×16 k-mesh for the density of states): 18 s on 4 vCPUs (AMD EPYC)."]}}